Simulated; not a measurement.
{"formula": "Na2InGa3I6", "space_group": "C2/m", "property": "relaxed structure and formation energy", "method": {"name": "r²SCAN+rVV10", "program": "our DFT code"}, "notes": ["A learned potential took the relaxation's first steps, and DFT finished it. No distortion of lower symmetry was looked for, except any that an order of spins or orbitals brings, so the crystal may be unstable against one.", "The values with spin–orbit coupling rest on a further run, with no atom moved. All the others leave it out. In our tests on six compounds, our DFT code and VASP differed by 0.01 eV per atom on average in the coupling's effect on the formation energy.", "The hull is built from a list of measured and predicted phases of these elements, in the same method. Most of those were relaxed by a learned potential and then loosely by DFT, which in a few left the potential's cell as it was.", "A label such as Ga1 counts that element's sites, in the structure's order.", "The formation energy is relative to bcc Na, fcc In, α-Ga and solid I₂.", "Our list of phases has no other structure of this formula, so none was compared.", "The gap of a halide in r²SCAN+rVV10 is typically 25 to 35% too narrow, by our tests."], "structure": {"cell": {"a": 20.105, "b": 4.621, "c": 9.326, "beta": 102.27}, "sites": [["Na", "4i", 0.3309, 0, 0.66], ["In", "2a", 0, 0, 0], ["Ga", "2c", 0, 0, 0.5], ["Ga", "4i", 0.3332, 0, 0.1667], ["I", "4i", 0.1686, 0, 0.5843], ["I", "4i", 0.1739, 0, 0.0984], ["I", "4i", 0.4926, 0, 0.7345]], "relaxed_in": "r²SCAN+rVV10", "before_relaxation": {"source": "a calculated one from the Alexandria database", "space_group": "C2/m", "cell": {"a": 20.53, "b": 4.718, "c": 9.49, "beta": 102.91}, "sites": [["Na", "4i", 0.3313, 0, 0.6623], ["In", "2a", 0, 0, 0], ["Ga", "2c", 0, 0, 0.5], ["Ga", "4i", 0.3325, 0, 0.169], ["I", "4i", 0.1687, 0, 0.5832], ["I", "4i", 0.1731, 0, 0.0944], ["I", "4i", 0.494, 0, 0.7355]]}}, "values": {"formation_energy_eV_per_atom": -0.69, "energy_above_hull_meV_per_atom": 95, "cohesive_energy_eV_per_atom": 2.58, "band_gap_eV": 1.76, "gap_is_direct": true, "least_direct_gap_eV": 1.76, "density_g_per_cm3": 4.44, "volume_Å3_per_atom": 35.27, "magnetic_order": "none", "formation_energy_with_spin_orbit_eV_per_atom": -0.676, "band_gap_with_spin_orbit_eV": 1.71, "least_direct_gap_with_spin_orbit_eV": 1.71, "dimensions_of_bonding": 3, "is_polar": false, "nearest_neighbours_Å": {"Ga–I": 3.13, "Na–I": 3.18, "In–I": 3.37}, "neighbours": {"Na": "6 I at 3.18 to 3.25 Å [NaI₆ octahedron]", "In": "6 I (4 at 3.37 and 2 at 3.42 Å) [InI₆ octahedron, angles 85 to 95°]", "Ga1": "6 I (4 at 3.21 and 2 at 3.31 Å) [GaI₆ octahedron]", "Ga2": "6 I at 3.13 to 3.43 Å [GaI₆ octahedron, angles 87 to 95°]", "I1": "3 Na (1 at 3.19 and 2 at 3.25 Å) and 3 Ga (2 at 3.28 and 1 at 3.31 Å)", "I2": "3 Ga (1 at 3.13 and 2 at 3.36 Å), 2 Na at 3.24 Å and 1 In at 3.42 Å", "I3": "1 Na at 3.18 Å, 3 Ga (2 at 3.21 and 1 at 3.43 Å) and 2 In at 3.37 Å"}, "lowest_mixture_of_other_formulas": [{"formula": "InGaI3", "space_group": "P2_1/c", "share_of_atoms": 0.417, "formation_energy_eV_per_atom": -0.542, "structure_is_from": "OQMD"}, {"formula": "NaI", "space_group": "Fm-3m", "share_of_atoms": 0.25, "formation_energy_eV_per_atom": -1.472, "structure_is_from": "the Materials Project"}, {"formula": "NaGaI3", "space_group": "P2_1/m", "share_of_atoms": 0.208, "formation_energy_eV_per_atom": -0.915, "structure_is_by_analogy": true}, {"formula": "Ga", "share_of_atoms": 0.125}], "energy_above_that_mixture_meV_per_atom": 95}, "notes_on_the_results": {"notes": ["Through its 6 I, Na shares edges with 4 Na, 2 In and 6 Ga, and corners with 6 Ga. Through its 6 I, In shares edges with 4 Na, 2 In and 6 Ga, and corners with 6 Ga. Through its 6 I, Ga1 shares edges with 4 Na, 2 In and 6 Ga, and corners with 2 Na and 4 In. Through its 6 I, Ga2 shares edges with 4 Na, 2 In and 6 Ga, and corners with 5 Na and 1 In.", "No moments survive from a start with parallel spins.", "The band gap is direct, at Γ. The valence bands are as high at the zone-boundary point k = (1, 0, 0), to within 0.01 eV. Here k is in the reciprocal axes of the conventional cell."], "on_the_method": {"known_error": "On compounds with a large volume per atom in our tests, it missed measured formation enthalpies by 0.06 eV per atom and volumes by 1.7% on average. Its competing phases and elements may have used any of our builds. Put on one zero, their energies agreed within 0.13 meV per atom in nine of ten, but about one magnetic run in fifty ended in another state."}}, "run_times": {"relaxation_and_ground_state": ["The learned potential PET-MAD, first guess at the structure, which DFT may not use (12 atoms): 11 s on 4 vCPUs (AMD EPYC).", "Our DFT code, r²SCAN+rVV10 single point, 2 runs (12 atoms): 14 s (15 k-points) and 32 s (25 k-points, spin-polarised) on 4 vCPUs (Intel Xeon).", "Our DFT code, r²SCAN+rVV10 relaxation, 2 runs (12 atoms): 14 s (25 k-points, 7 steps) and 15 s (96 k-points, 2 steps) on 16 vCPUs (Intel Xeon).", "Our DFT code, r²SCAN+rVV10 single point with band energies, 2 runs (12 atoms, 25 k-points): 11 s (bands at 28 k-points) and 15 s (bands at 62 k-points) on 16 vCPUs (Intel Xeon).", "Our DFT code, r²SCAN+rVV10+SOC single point with band energies (12 atoms, 15 k-points, bands at 9 k-points): 19 s on 16 vCPUs (Intel Xeon).", "Together these used 24 vCPU-minutes."]}}